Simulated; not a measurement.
{"formula": "K2SrNpSe4", "space_group": "P2/m", "property": "electric field gradients and quadrupole couplings", "method": {"name": "r²SCAN+rVV10", "program": "dft", "known_error": "In our tests on 74 crystals, none a known magnet or with a U, 83 quadrupole couplings lay typically 10% from the measured ones, but small ones can be far off, and in four salts with nearly degenerate d orbitals Fe's Mössbauer splittings were mostly 1.6 to 3 times too large."}, "notes": ["The gradients are for atoms at rest. Vzz is the tensor's principal value of largest size. A coupling is the size of eQVzz/h, for the isotope's tabulated quadrupole moment Q (Stone, IAEA, INDC(NDS)-0833, 2021). A site's number counts its element's sites in the structure's order.", "Spin–orbit coupling is left out, which can move the gradients at and beside Np. In our tests it moved some heavy elements' by next to nothing, and Bi's in Bi₂Se₃ by over half.", "The gradients are those of the magnetic state, whose order, uneven filling of the orbitals or slight distortion can give a site a gradient or an asymmetry that the structure's symmetry forbids. Where it makes a site's atoms differ, the largest is given. An NQR line leaves out the hyperfine field of that order, which would split it.", "The remaining notes are on the crystal's structure and ground state.", "A partly filled 5f shell has several states in r²SCAN, and a calculation can end in one that is up to 0.1 eV per atom above the lowest, with another gap and another ranking of the magnetic orders.", "The ground state's moments on neptunium are the spins alone, without the orbital moments that spin–orbit coupling brings. The real moments on neptunium, and their order, may be quite different, or they may vanish.", "r²SCAN puts the filled 5f levels of neptunium too high and the empty ones too low, so the real gap may be much wider than r²SCAN's.", "With spin–orbit coupling a gap in r²SCAN+rVV10 is usually too narrow, so it needn't be nearer the real one than the gap without.", "r²SCAN+rVV10 can choose the wrong magnetic order, or give one to a crystal that really has none."], "structure": {"cell": {"a": 7.542, "b": 4.331, "c": 7.915, "beta": 108.1}, "sites": [["K", "1a", 0, 0, 0], ["K", "1e", 0.5, 0.5, 0], ["Sr", "1f", 0, 0.5, 0.5], ["Np", "1g", 0.5, 0, 0.5], ["Se", "2m", 0.2643, 0, 0.7128], ["Se", "2n", 0.282, 0.5, 0.2909]], "relaxed_in": "r²SCAN+rVV10", "starting_structure": "a calculated one from the Alexandria database"}, "values": {"sites": {"K1": {"Vzz_1e21_V_per_m2": -0.82, "asymmetry": 0.38, "Vzz_axis": "at 43° to its shortest bond (to Se)", "isotope": "39K", "quadrupole_coupling_size_MHz": 1.2, "highest_NQR_line_MHz": 0.615}, "K2": {"Vzz_1e21_V_per_m2": -1.39, "asymmetry": 0.52, "Vzz_axis": "at 44° to its shortest bond (to Se)", "isotope": "39K", "quadrupole_coupling_size_MHz": 2.02, "highest_NQR_line_MHz": 1.06}, "Sr": {"Vzz_1e21_V_per_m2": 2.75, "asymmetry": 0.69, "isotope": "87Sr", "quadrupole_coupling_size_MHz": 20.3, "highest_NQR_line_MHz": 3.25}, "Np": {"Vzz_1e21_V_per_m2": null}, "Se1": {"Vzz_1e21_V_per_m2": 5.13, "asymmetry": 0.33}, "Se2": {"Vzz_1e21_V_per_m2": -5.69, "asymmetry": 0.37}}}, "ground_state": {"method": "r²SCAN+rVV10", "program": "dft", "energy_above_hull_meV_per_atom": 9, "magnetic_order": "antiferromagnetic"}, "notes_on_the_results": {"notes": ["In 10²¹ V/m², Vzz comes out as +12.3 (asymmetry 0.69) at Np. That isn't given as a value, since the f shell may be partly filled, and this calculation can't be relied on for which of its orbitals are filled."]}, "run_times": {"this_property": ["r²SCAN+rVV10 single point with electric field gradients (16 atoms, 72 k-points, spin-polarised): 2.2 min on 16 vCPUs (Intel Xeon)."]}}